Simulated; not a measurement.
{"formula": "ScZrRuAl", "space_group": "P4mm", "property": "orbital make-up of the electronic states", "method": {"name": "r²SCAN, with Löwdin's projections of the states", "program": "our DFT code", "known_error": "In our tests on 61 crystals, our DFT code and VASP agreed within 0.05 eV on a centre and 1 point on a share nine times in ten, but another choice of orbitals often changes a share by 10 to 60% of itself, and typically moves a centre by 0.1 eV, or by 0.3 for an early metal's d and 0.7 for a metal's p."}, "notes": ["Our DFT code projects the states on free atoms' orbitals, made orthogonal by Löwdin's method, and our own script averages over energy, so counts and shares are approximate.", "A shell's centre is the mean energy of the middle 80% of its filled states, over all its element's atoms, and its marks are the means around their 10% and 90% points. Its count includes its share of the bonds, so a formally empty shell has one too.", "Energies are from the Fermi level, and states are counted down to −12 eV, or −17 for Sc 3d, Zr 4d and Al 3p. A shell may have gaps between its marks, so its centre is a mean and needn't be a level. Weight in a distant band can pull a mark far out, and the centre too.", "Densities of states are of both spins, and are converged to about 5%, except beside narrow peaks and in dips. Those at the Fermi level are averaged over about 0.1 eV, so beside a steep edge they take in its tail.", "The rest of the states lies in shells that aren't named, such as most elements' outer s, or in no orbital, as between the atoms. Most metals' empty p shells aren't projected on, so their neighbours' counts and shares take in part of that weight.", "The d shell of Sc is wide enough to take in part of the neighbours' states, so its weight in the filled states and at the Fermi level can be too high."], "structure": {"cell": {"a": 3.275, "c": 6.723}, "sites": [["Sc", "1a", 0, 0, 0], ["Zr", "1a", 0, 0, 0.4652], ["Ru", "1b", 0.5, 0.5, 0.229], ["Al", "1b", 0.5, 0.5, 0.7334]], "relaxed_in": "r²SCAN", "starting_structure": "a calculated one from the Alexandria database"}, "values": {"filled_shells": {"Sc 3d": {"electrons_per_atom": 1.8, "centre_eV": -2.41, "lower_mark_eV": -4.4, "upper_mark_eV": -0.9}, "Zr 4d": {"electrons_per_atom": 3.1, "centre_eV": -2.53, "lower_mark_eV": -4.7, "upper_mark_eV": -0.7}, "Ru 4d": {"electrons_per_atom": 7.4, "centre_eV": -2.75, "lower_mark_eV": -3.9, "upper_mark_eV": -1.7}, "Al 3p": {"electrons_per_atom": 2.4, "centre_eV": -2.78, "lower_mark_eV": -5.7, "upper_mark_eV": -1.0}}, "states_at_the_fermi_level_per_eV_per_atom": 0.26, "mean_states_per_eV_per_atom_in_ranges_from_the_fermi_level": {"−1.5 to 0 eV": 0.46, "−0.3 to 0 eV": 0.15, "0 to 0.3 eV": 0.43, "0 to 1.5 eV": 1.0}, "shares_at_the_fermi_level_percent": {"Zr 4d": 47, "Sc 3d": 21, "Ru 4d": 16, "Al 3p": 7, "the rest": 10}, "states_at_the_fermi_level_per_eV_per_atom_of_its_element": {"Sc 3d": 0.21, "Zr 4d": 0.48, "Ru 4d": 0.16, "Al 3p": 0.071}}, "ground_state": {"method": "r²SCAN", "program": "our DFT code", "energy_above_hull_meV_per_atom": 28, "magnetic_order": "none"}, "notes_on_the_results": {"notes": ["Within 1.5 eV of the Fermi level the density of states, per eV and atom and averaged over about 0.1 eV, is highest (1.39) at +1.00 eV. Within 1.5 eV of the Fermi level it is lowest (0.12) at −0.20 eV."]}, "run_times": {"this_property": ["Our DFT code, r²SCAN single point with density of states (4 atoms, 726 k-points, 4,000-point k-mesh for the density of states): 28 s on 4 vCPUs (AMD EPYC)."]}}